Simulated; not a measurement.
{"formula": "Na2BeO2", "space_group": "P2_1/c", "property": "relaxed structure and formation energy", "method": {"name": "r²SCAN", "program": "dft", "known_error": "On oxides and halides in our tests, it missed measured formation enthalpies by 0.07 eV per atom and volumes by 1% on average. Its competing phases and elements may have used any of our builds. Put on one zero, their energies agreed within 0.13 meV per atom in nine of ten, but about one magnetic run in fifty ended in another state."}, "notes": ["The hull is built from a list of measured and predicted phases of these elements, in the same method. Most of those were relaxed by a learned potential and then loosely by DFT, which in a few left the potential's cell as it was.", "A label such as Na1 counts that element's sites, in the structure's order.", "The formation energy is relative to bcc Na, hcp Be and O₂ molecules.", "The relaxed crystal is itself among the listed phases, one from the Materials Project.", "The gap in r²SCAN is typically 20 to 30% too narrow, by our tests."], "structure": {"cell": {"a": 7.84, "b": 5.279, "c": 12.785, "beta": 118.4}, "sites": [["Na", "4e", 0.0729, 0.0516, 0.1257], ["Na", "4e", 0.1757, 0.5564, 0.2652], ["Na", "4e", 0.3539, 0.6689, 0.5343], ["Na", "4e", 0.4193, 0.1187, 0.6674], ["Be", "4e", 0.0896, 0.0428, 0.4609], ["Be", "4e", 0.2604, 0.1181, 0.3771], ["O", "4e", 0.1266, 0.6153, 0.8584], ["O", "4e", 0.1315, 0.6321, 0.0771], ["O", "4e", 0.2455, 0.2245, 0.977], ["O", "4e", 0.3623, 0.1916, 0.3062]], "relaxed_in": "r²SCAN", "before_relaxation": {"source": "a measured one from the Crystallography Open Database", "space_group": "P2_1", "cell": {"a": 7.882, "b": 5.308, "c": 11.52, "beta": 99.3}, "sites": [["Na", "2a", 0.0005, 0, 0.4225], ["Na", "2a", 0.0721, 0.9469, 0.715], ["Na", "2a", 0.1616, 0.0605, 0.9866], ["Na", "2a", 0.1993, 0.5485, 0.1263], ["Na", "2a", 0.2983, 0.6647, 0.3754], ["Na", "2a", 0.3412, 0.1824, 0.5138], ["Na", "2a", 0.4289, 0.2798, 0.7822], ["Na", "2a", 0.4944, 0.7297, 0.9139], ["Be", "2a", 0.129, 0.082, 0.204], ["Be", "2a", 0.1368, 0.5151, 0.8748], ["Be", "2a", 0.3689, 0.7626, 0.6321], ["Be", "2a", 0.3833, 0.1646, 0.2851], ["O", "2a", 0.0139, 0.3397, 0.7766], ["O", "2a", 0.0154, 0.7389, 0.8915], ["O", "2a", 0.1944, 0.2635, 0.3222], ["O", "2a", 0.1984, 0.8148, 0.5642], ["O", "2a", 0.2999, 0.9986, 0.1698], ["O", "2a", 0.3094, 0.4215, 0.9485], ["O", "2a", 0.4722, 0.8849, 0.7323], ["O", "2a", 0.4753, 0.5167, 0.6079]]}}, "values": {"formation_energy_eV_per_atom": -2.075, "energy_above_hull_meV_per_atom": 0, "cohesive_energy_eV_per_atom": 4.4, "band_gap_eV": 3.51, "gap_is_direct": false, "least_direct_gap_eV": 3.57, "density_g_per_cm3": 2.48, "volume_Å3_per_atom": 11.64, "magnetic_order": "none", "dimensions_of_bonding": 3, "is_polar": false, "nearest_neighbours_Å": {"Be–O": 1.52, "Na–O": 2.23}, "neighbours": {"Na1": "7 O at 2.40 to 2.95 Å, 3 Be (1 at 2.85, 1 at 2.87 and 1 at 2.95 Å) and 2 Na at 2.89 and 2.90 Å [1 more O at 3.20 Å]", "Na2, Na3 and Na4": "4 O at 2.23 to 2.39 Å [NaO₄, with angles of 72 to 140°; more O from 2.90 Å]", "Be1": "4 O at 1.63 to 1.69 Å [BeO₄ tetrahedron, angles 94 to 119°]", "Be2": "3 O (1 at 1.52, 1 at 1.56 and 1 at 1.57 Å) [BeO₃ trigonal plane]", "O1 and O2": "2 Be at 1.56 to 1.69 Å (81° apart) and 5 Na (4 at 2.24 to 2.43 and 1 at 2.85 to 2.94 Å)", "O3": "2 Be at 1.57 and 1.68 Å (81° apart) and 5 Na (2 at 2.23 to 2.30 and 3 at 2.64 to 2.95 Å)", "O4": "1 Be at 1.52 Å and 5 Na at 2.26 to 2.46 Å"}, "shortest_distances_of_other_pairs_Å": {"Be–Be": 2.11, "Na–Be": 2.63, "Na–Na": 2.82}, "lowest_mixture_of_other_formulas": [{"formula": "Na6Be2O5", "space_group": "P4_2/mnm", "share_of_atoms": 0.722, "formation_energy_eV_per_atom": -1.922, "structure_is_by_analogy": true}, {"formula": "Na6Be8O11", "space_group": "P-1", "share_of_atoms": 0.278, "formation_energy_eV_per_atom": -2.431, "structure_is_from": "the Materials Project"}], "energy_above_that_mixture_meV_per_atom": -12}, "measured": ["Measured at an unlisted temperature, in space group P2_1: a = 7.882 Å, b = 5.308 Å, c = 11.520 Å and β = 99.30° (Schuldt and Hoppe, Zeitschrift für anorganische und allgemeine Chemie 578, 119, 1989; COD 1540927). The relaxed volume is 2.1% smaller. The relaxed crystal is more symmetric than the measured one: its cell's shape differs by strains of up to 0.6%, and its atoms are displaced by up to 0.14 Å.", "Measured on Na2BeO2 (P21): volume 11.89 Å³/atom (diffraction)."], "notes_on_the_results": {"notes": ["DFT reaches this structure both by itself and after a learned potential has taken the relaxation's first steps. No distortion of lower symmetry was looked for, except any that an order of spins or orbitals brings, so the crystal may be unstable against one.", "The crystal's relaxation began in space group P2_1 with 40 atoms in the primitive cell, and ended within 0.03 Å of the higher symmetry of space group P2_1/c.", "Through its 4 to 7 O, each Na shares faces with 0 to 2 Na, edges with 2 to 5 Na and 1 to 4 Be, and corners with 8 to 9 Na and 4 to 5 Be. Through its 4 O, Be1 shares edges with 6 Na and 2 Be, and corners with 7 Na. Through its 3 O, Be2 shares edges with 1 Na and 1 Be, and corners with 12 Na.", "Another structure of this formula, one from our own calculations in space group Ibam, lies 1 meV per atom below the crystal, which counts as a tie, and its volume is about 13% smaller.", "No moments survive from a start with parallel spins.", "The band gap is indirect, from the zone-boundary point k = (0.5, 0, 0) to Γ. The least direct gap lies at Γ. Here k is in the reciprocal axes of the conventional cell."]}, "run_times": {"relaxation_and_ground_state": ["The learned potential PET-MAD, first guess at the structure, which DFT may not use (40 atoms): 12 s on 4 vCPUs (AMD EPYC).", "r²SCAN single point, 2 runs (40 atoms, 24 k-points, spin-polarised): 17 to 18 s each on 16 vCPUs (AMD EPYC).", "r²SCAN relaxation, 4 runs (40 atoms): from 14 s (18 k-points, 5 steps) to 34 s (80 k-points, 2 steps) on 16 vCPUs (AMD EPYC), summing to 92 s.", "r²SCAN single point with band energies, 2 runs (40 atoms, 24 k-points): 11 s (bands at 20 k-points) and 21 s (bands at 73 k-points) on 16 vCPUs (AMD EPYC).", "Together these used 43 vCPU-minutes."]}}